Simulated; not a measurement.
{"formula": "Ca2Sb2S5", "space_group": "P2_1/c", "property": "Seebeck coefficient against doping and temperature", "of": {"carriers": "electrons"}, "method": {"name": "Boltzmann equation at a constant relaxation time, on HSE06's bands with spin–orbit coupling, as our own script fitted them to its levels and r²SCAN's", "program": "The DFT code and BoltzTraP2 26.3.1", "known_error": "In our only tests with gaps over 1 eV in r²SCAN, on three oxides and TiCoSb, whose gaps reach 2.2 eV, it fell short of all 14 measured coefficients, typically by a third. Our checks add no k-points between the lines that a note describes, so a value can occasionally be off by several times what they show, above all where many bands cross near an edge, as in a supercell."}, "notes": ["Each mass is that of one parabolic band with as many electrons and the same conductivity or Seebeck coefficient.", "While one sign of carrier conducts, the coefficient depends on how the relaxation time changes with energy, and not on its length. The second set of values has scattering in proportion to the density of states, which in doped crystals missed measurements by more, nearly always falling short, and sometimes had the wrong sign.", "The highest power factor is sought among the dopings of 10¹⁷ to 10²¹ per cm³ that give the coefficient the carriers' own sign, and leave the Fermi level within 0.5 eV of the gap.", "Doping only moves the Fermi level in the static crystal's bands, which is crude at 10²¹ per cm³. Phonon drag and polarons are left out, and whether the crystal can be so doped or so heated isn't calculated.", "The remaining notes are on the crystal's structure and ground state.", "The gap in r²SCAN+rVV10 is typically 20 to 30% too narrow, by our tests."], "caution": "Some of these results are doubtful; see the notes after them.", "structure": {"cell": {"a": 15.04, "b": 5.689, "c": 11.33, "beta": 111.17}, "sites": [["Ca", "4e", 0.1059, 0.2211, 0.3068], ["Ca", "4e", 0.3342, 0.231, 0.1672], ["Sb", "4e", 0.124, 0.7421, 0.5721], ["Sb", "4e", 0.3846, 0.6596, 0.9467], ["S", "4e", 0.0976, 0.7225, 0.2754], ["S", "4e", 0.1209, 0.191, 0.0633], ["S", "4e", 0.2983, 0.7309, 0.1581], ["S", "4e", 0.3044, 0.2206, 0.4033], ["S", "4e", 0.4998, 0.0111, 0.6534]], "relaxed_in": "r²SCAN+rVV10", "starting_structure": "a measured one from the Crystallography Open Database"}, "values": {"net_doping_per_cm3": [1e+18, 1e+19, 1e+20, 1e+21], "seebeck_coefficient_microvolt_per_K": {"300 K": [-544, -347, -156, -10], "600 K": [-601, -402, -203, -27], "900 K": [-627, -429, -229, -52]}, "seebeck_coefficient_with_scattering_by_density_of_states_microvolt_per_K": {"300 K": [-522, -325, -150, 49], "600 K": [-605, -407, -213, 43], "900 K": [-627, -429, -228, 17]}, "seebeck_coefficient_by_axis_microvolt_per_K": {"best conducting": {"300 K": [-550, -352, -160, 1], "600 K": [-603, -404, -203, -12], "900 K": [-625, -426, -225, -34]}, "second": {"300 K": [-486, -288, -98, -65], "600 K": [-574, -376, -192, -108], "900 K": [-662, -465, -281, -145]}, "third": {"300 K": [null, null, null, null], "600 K": [null, null, null, null], "900 K": [null, null, null, null]}}, "conductivity_over_relaxation_time_1e18_per_ohm_m_s": {"300 K": [0.076, 0.76, 7.6, 47], "600 K": [0.074, 0.74, 7.3, 47], "900 K": [0.069, 0.69, 6.8, 45]}, "conductivity_over_relaxation_time_by_axis_1e18_per_ohm_m_s": {"best conducting": {"300 K": [0.21, 2.1, 21, 120], "600 K": [0.21, 2.1, 21, 120], "900 K": [0.19, 1.9, 19, 110]}, "second": {"300 K": [0.021, 0.2, 1.5, 24], "600 K": [0.014, 0.13, 1.2, 21], "900 K": [0.013, 0.13, 1.2, 20]}, "third": {"300 K": [null, null, null, null], "600 K": [null, null, null, null], "900 K": [null, null, null, null]}}, "undoped_seebeck_coefficient_microvolt_per_K": {"900 K": -262}, "undoped_seebeck_coefficient_with_scattering_by_density_of_states_microvolt_per_K": {"900 K": -202}, "undoped_seebeck_coefficient_by_axis_microvolt_per_K": {"best conducting": {"900 K": -889}, "second": {"900 K": 1015}, "third": {"900 K": null}}, "undoped_conductivity_over_relaxation_time_1e18_per_ohm_m_s": {"900 K": 4.2e-05}, "undoped_conductivity_over_relaxation_time_by_axis_1e18_per_ohm_m_s": {"best conducting": {"900 K": 8.4e-05}, "second": {"900 K": 4.1e-05}, "third": {"900 K": null}}, "undoped_carriers_of_each_sign_per_cm3": {"900 K": 360000000000000.0}, "fermi_level_above_the_conduction_band_bottom_eV": {"300 K": [-0.1, -0.04, 0.04, 0.35], "600 K": [-0.25, -0.13, 0.0, 0.33], "900 K": [-0.41, -0.23, -0.04, 0.3]}, "conductivity_mass_in_electron_masses": {"300 K": [0.37, 0.37, 0.37, 0.6], "600 K": [0.38, 0.38, 0.39, 0.6], "900 K": [0.41, 0.41, 0.42, 0.63]}, "seebeck_mass_in_electron_masses": {"300 K": [1.5, 1.5, 1.4, 0.34], "600 K": [1.1, 1.1, 1.1, 0.45], "900 K": [0.94, 0.94, 0.88, 0.58]}, "highest_power_factor_over_relaxation_time_1e10_W_per_m_K2_s": {"300 K": 19, "600 K": 31, "900 K": 37}, "doping_at_that_power_factor_per_cm3": {"300 K": 1e+20, "600 K": 1e+20, "900 K": 2e+20}, "seebeck_coefficient_at_that_power_factor_microvolt_per_K": {"300 K": -159, "600 K": -182, "900 K": -185}, "gap_of_these_bands_eV": 2.04}, "ground_state": {"method": "r²SCAN+rVV10", "program": "dft", "energy_above_hull_meV_per_atom": 1, "magnetic_order": "none"}, "notes_on_the_results": {"notes": ["The bands are r²SCAN's, corrected by a fit to HSE06's own levels at 34 k-points. Near the edges the fit misses a point that is left out of it by about 3 meV, on average.", "The bands have a gap of 2.04 eV, against a gap of 1.72 eV in r²SCAN with spin–orbit coupling.", "The sums count the calculated bands' states within 1.2 eV of the band edges, with BoltzTraP2's limit on the Fermi function's argument (fd._FD_XMAX) set to 60. For the second set, our script finds the mean squared velocity at each energy in bins of 0.005 meV, on up to eight randomly shifted k-meshes.", "BoltzTraP2 interpolated the bands from 737 k-points that symmetry leaves distinct, and misses further points near the edges by about 1 meV. The crystal's lattice planes lie up to 14.0 Å apart, so each k-point near a band edge was put on a line of 16 across the zone, at right angles to those planes. As a check, the sums were repeated with lines of half as many, and with a Fourier series that is smoother from one line to the next, each time with other random shifts. That changes the given tables of Seebeck coefficients and conductivities by 5% or less, with a coefficient's size taken as at least 86 μV/K and at most 500. Any that it changes by over 5%, or doesn't give, is null, as is an axis's coefficient wherever its conductivity is. So is any mass or power factor that rests on one, or itself changes by over 10%, or whose best doping isn't settled. The values along an axis are null wherever it conducts under 2% as well as the best, since the fit's errors of a few meV can exceed the bands' own dispersion along it.", "The undoped values hang on the gap, and the coefficient above all on the assumption that electrons and holes have the same relaxation time. At 900 K they hold only for a perfect crystal, since a real one's defects can outnumber so few carriers. At 300 and 600 K so few carriers cross the gap that they aren't given.", "The values without an axis are for grains of all orientations side by side. In so low a symmetry the axes are the conductivity's principal ones, which are found anew at each doping and temperature. It can conduct under 5% as well along the third as it does at best, so the coefficient there is of little use."]}, "run_times": {"this_property": ["r²SCAN single point (36 atoms, 12 k-points): 28 s on 4 vCPUs (AMD EPYC).", "r²SCAN single point (36 atoms, 48 k-points): 23 s on 16 vCPUs (AMD EPYC).", "r²SCAN single point with band energies, 6 runs (36 atoms, 12 k-points): from 13 s (bands at 10 k-points) to 52 s (bands at 60 k-points) on 16 vCPUs (AMD EPYC), summing to 2.6 min.", "r²SCAN+SOC single point with band energies, 12 runs (36 atoms, 12 k-points): from 37 s (bands at 4 k-points) to 4.2 min (bands at 34 k-points) on 16 vCPUs, summing to 32 min.", "Gaussian-process model of a hybrid's correction to the bands, 3 runs: 2 to 3 s each on 4 vCPUs (AMD EPYC), summing to 8 s.", "HSE06+SOC single point with band energies, 5 runs (36 atoms, 9 k-points, bands at 6 k-points, light settings): 20 to 28 min each on 8 vCPUs (Intel Xeon), summing to 1.9 h.", "r²SCAN+SOC single point with band energies, 8 runs (36 atoms, 12 k-points): from 2.3 min to 4.3 min (both of those: bands at 48 k-points) on 16 vCPUs (Intel Xeon), summing to 25 min.", "BoltzTraP2, band interpolation and Boltzmann transport, 3 runs (36 atoms, 18 bands): from 15 s to 19 s (both of those: 737 irreducible k-points) on 4 vCPUs (AMD EPYC), summing to 52 s.", "Together these used 31 vCPU-hours."]}}